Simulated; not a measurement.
{"material": "amorphous SiO₂/largely crystalline HfO₂ with an oxide layer of 75% Al and 25% Ac", "family": "dipole layers between amorphous silica and largely crystalline hafnia", "design": {"dopant": "Ac", "codopant": "Al", "share": 75}, "added_cations_1e14_per_cm2": {"Ac": 1.81, "Al": 5.44}, "method": "Learned potentials made this structure. NEP89 quenched the two films, and PET-MAD relaxed them, and then, with every mass set to 25 u, melted the middle of the stack at 5000 K, held it at 3200 K for 4.5 ps, cooled it to 1400 K in 9 ps and then to 100 K, and relaxed it. r²SCAN at 500 eV (PAW, Γ point, dipole correction) then relaxed it for up to 12 steps, towards 0.12 eV/Å. Atoms tagged 0 stayed where the potentials put them, and those tagged 2 moved as one body. The undoped stacks' and crystalline oxides' values were calculated beforehand in the DFT code, with the same PAW files. A threshold shift is the vacuum step of a blank, which is the same stack with a layer of HfO₂, less this stack's.", "check_against_measurements": "This method missed its check: for six elements, differences between mean shifts were 0.32 V off, where 0.25 was allowed and predicting no change gives 0.44. That supports a large change's direction, and not its size. The other quantities are unchecked. No measured shift was compared for Ac. Measured with Al alone, in other stacks: +40 mV for each 10¹⁴/cm² (Suarez-Segovia et al., IEEE Electron Device Letters), and +0.12 V for 0.56 nm of its oxide (Zheng et al., IEEE Transactions on Electron Devices, 2022).", "limits": "There is no silicon channel, gate metal or fixed charge, and the layer was put at the interface by hand. The potentials have no explicit long-range electrostatics. PET-MAD's energies favour large dipoles more than r²SCAN's do, so it probably exaggerates differences between layers. The slab's free faces can set its gap. The melt's height is fixed by an assumed volume for each oxide, which the added thickness mostly repeats.", "note": "This is one small glass. Its step scatters from glass to glass by 0.6 to 1.2 V, depending on the layer, so only the mean of many is a prediction. A state's shares are as the DFT code divides it among the atoms, and another division would give other shares.", "zero_of_the_shifts": "The blank only adds HfO₂ to HfO₂, which should shift nothing, yet its vacuum step lies 0.26 ± 0.05 V from that of the stack with no layer, for an unknown cause. So the zero of these shifts is unsure by about that much, and those from the blank were mostly more negative than the measured ones. This layer's mean shift is negative from the blank and positive from the stack with no layer, so the calculation doesn't show which way it moves a threshold.", "threshold_shift_of_all_cells_V": {"mean": -0.082, "standard_error": 0.082, "cells": 128, "mean_from_the_stack_with_no_layer": 0.183}, "r2SCAN": {"vacuum_step_hafnia_less_silica_eV": -0.116, "slab_gap_eV": 3.722, "highest_filled_state_shares": {"O": 0.94, "Si": 0.0, "Hf": 0.06, "Al": 0.0, "Ac": 0.0}, "lowest_empty_state_shares": {"O": 0.69, "Si": 0.17, "Hf": 0.04, "Al": 0.03, "Ac": 0.07}, "threshold_shift_V": -1.454, "largest_force_left_eV_per_angstrom": 0.083, "dopants": {"Ac": {"effective_coordination_number": 5.91, "oxygen_bond_angstrom": 2.582, "share_of_its_oxygens_on_Si": 0.54, "share_of_its_oxygens_on_Hf": 0.46}, "Al": {"effective_coordination_number": 4.12, "oxygen_bond_angstrom": 1.791, "share_of_its_oxygens_on_Si": 0.27, "share_of_its_oxygens_on_Hf": 0.68}}, "Si_O_Si_bridges": 42, "oxygens_on_one_Si": 12, "O_O_bonds": 0}, "structure_from_the_learned_potentials": {"cell_angstrom": [10.5, 10.5, 29.0], "elements": "O Si Si O O Si Si O O Si O O O O O O Si Si O O O O O Si O O O O O Si O O Si Si Si O O O O O Si O Si O O Si O Si O O O O O O Si Si Si O Si O Si O O O O O Si Si Si O O O O O O O Hf O O Hf Hf O Hf O Hf O O Hf O O O Hf O O Hf O Hf O O Hf O O O O Hf O O O Hf Hf O O O Hf O Hf O Hf O O O Hf O Hf O Hf O O O Hf O O Hf O O Hf O Hf O O O Hf O O O O Al Ac O O O Al O Ac Al O O O O Al Al Al O O", "tags": "01110110100100100000110011110000010110001101001101000110001101001101100012212112121121211212222111121122221221122221211121122112121112212211212211111111111111111111", "positions_angstrom": [[3.617, 1.126, 7.49], [10.32, 0.914, 17.12], [10.476, 0.779, 11.843], [7.909, 1.43, 10.326], [2.63, 7.328, 5.663], [7.314, 5.403, 11.567], [2.854, 1.571, 11.604], [6.095, 4.151, 5.9], [6.251, 8.452, 15.362], [1.507, 3.139, 6.286], [9.418, 0.23, 6.117], [1.676, 8.283, 9.945], [2.141, 4.634, 6.047], [0.182, 6.115, 6.109], [5.824, 2.804, 10.278], [10.441, 2.784, 5.954], [6.279, 2.517, 6.09], [1.749, 6.162, 6.439], [7.219, 9.412, 6.969], [8.988, 1.961, 8.04], [3.308, 0.056, 12.004], [9.303, 1.142, 12.857], [2.459, 2.173, 5.389], [8.832, 9.543, 7.07], [7.169, 3.84, 12.078], [4.502, 8.401, 11.038], [0.707, 5.143, 10.672], [4.51, 8.81, 13.529], [9.32, 8.074, 6.673], [2.61, 7.685, 8.759], [4.846, 8.746, 6.43], [6.202, 2.205, 7.689], [6.778, 5.261, 6.891], [0.992, 8.347, 11.384], [9.443, 6.507, 7.045], [10.359, 1.084, 10.259], [6.637, 1.433, 12.612], [1.699, 2.822, 7.881], [9.465, 6.393, 8.676], [7.808, 2.2, 5.639], [4.824, 7.999, 14.87], [6.076, 6.233, 10.835], [3.26, 8.761, 6.206], [8.557, 5.252, 10.576], [5.09, 1.649, 5.374], [9.194, 1.832, 6.415], [2.824, 1.626, 9.987], [3.626, 8.989, 12.238], [9.324, 9.931, 8.568], [10.117, 7.36, 11.363], [3.969, 6.852, 9.072], [2.619, 8.9, 7.684], [6.53, 4.688, 8.39], [2.242, 8.061, 12.398], [6.949, 2.337, 11.323], [3.077, 2.262, 8.517], [6.088, 8.315, 7.336], [6.265, 6.781, 6.846], [9.94, 5.958, 10.184], [9.84, 2.312, 16.386], [3.602, 1.123, 5.859], [1.161, 6.285, 15.638], [8.343, 5.433, 6.546], [1.749, 6.509, 8.047], [0.343, 9.697, 11.947], [1.281, 1.691, 12.227], [5.746, 3.326, 8.767], [9.086, 0.939, 9.283], [5.212, 7.384, 10.022], [5.972, 8.356, 8.969], [3.092, 10.142, 5.356], [4.138, 3.494, 8.617], [9.79, 4.441, 14.263], [0.267, 7.843, 21.62], [0.316, 9.594, 23.575], [1.469, 0.711, 17.38], [1.682, 9.592, 22.1], [3.422, 8.198, 18.844], [1.549, 5.832, 19.965], [6.931, 2.585, 22.119], [1.362, 7.769, 19.284], [5.519, 0.84, 21.63], [8.219, 2.602, 18.639], [6.461, 9.473, 20.001], [9.522, 4.336, 23.211], [3.916, 0.841, 16.135], [8.374, 9.59, 23.64], [7.983, 5.911, 18.145], [3.85, 3.048, 18.17], [8.042, 4.335, 21.832], [1.082, 4.319, 18.007], [6.93, 6.086, 22.118], [3.117, 9.59, 23.635], [8.376, 6.09, 23.64], [1.681, 2.591, 22.098], [5.155, 3.706, 15.656], [5.393, 7.486, 19.358], [10.138, 7.127, 18.487], [1.53, 8.297, 17.238], [6.934, 9.587, 22.114], [9.193, 4.334, 19.222], [3.567, 0.54, 19.091], [5.56, 2.586, 23.591], [5.515, 4.335, 21.632], [1.68, 6.092, 22.1], [2.797, 7.842, 21.816], [5.408, 9.591, 17.723], [8.045, 7.837, 21.827], [9.521, 7.838, 23.21], [3.146, 4.718, 18.938], [7.11, 6.414, 19.863], [5.516, 7.831, 21.632], [8.375, 2.585, 23.644], [9.523, 0.839, 23.209], [5.561, 6.084, 23.591], [0.4, 4.395, 16.157], [0.265, 4.341, 21.619], [5.681, 0.621, 19.361], [9.984, 1.304, 18.715], [6.041, 6.304, 17.507], [0.318, 2.591, 23.576], [10.067, 7.792, 16.545], [7.481, 3.931, 17.404], [4.264, 4.339, 23.213], [5.56, 9.588, 23.581], [3.582, 2.742, 16.262], [6.795, 2.319, 19.944], [2.799, 0.84, 21.814], [3.34, 5.651, 17.223], [4.264, 7.838, 23.213], [4.362, 5.918, 19.83], [9.293, 5.785, 16.41], [1.535, 1.006, 19.437], [2.795, 4.344, 21.816], [0.317, 6.09, 23.577], [3.395, 9.829, 17.387], [0.27, 0.845, 21.618], [4.265, 0.838, 23.211], [9.398, 7.519, 14.434], [1.567, 2.922, 20.002], [8.047, 0.838, 21.824], [7.218, 9.69, 16.598], [3.118, 2.591, 23.627], [3.118, 6.093, 23.632], [9.67, 10.011, 16.615], [7.165, 0.994, 17.753], [5.606, 5.452, 15.96], [7.469, 2.844, 15.068], [7.104, 5.247, 15.033], [8.141, 8.0, 17.234], [3.568, 8.401, 15.87], [0.372, 4.374, 19.734], [1.959, 3.496, 15.225], [1.489, 4.218, 12.809], [8.673, 5.844, 14.603], [7.521, 0.342, 14.944], [1.299, 9.62, 19.973], [7.94, 9.199, 12.422], [4.542, 6.403, 14.876], [2.61, 6.962, 16.352], [8.825, 7.825, 12.777], [7.793, 0.204, 13.198], [3.403, 2.897, 12.295], [7.919, 6.291, 12.796]]}, "structure_after_r2SCAN": {"cell_angstrom": [10.5, 10.5, 29.0], "elements": "O Si Si O O Si Si O O Si O O O O O O Si Si O O O O O Si O O O O O Si O O Si Si Si O O O O O Si O Si O O Si O Si O O O O O O Si Si Si O Si O Si O O O O O Si Si Si O O O O O O O Hf O O Hf Hf O Hf O Hf O O Hf O O O Hf O O Hf O Hf O O Hf O O O O Hf O O O Hf Hf O O O Hf O Hf O Hf O O O Hf O Hf O Hf O O O Hf O O Hf O O Hf O Hf O O O Hf O O O O Al Ac O O O Al O Ac Al O O O O Al Al Al O O", "tags": "01110110100100100000110011110000010110001101001101000110001101001101100012212112121121211212222111121122221221122221211121122112121112212211212211111111111111111111", "positions_angstrom": [[3.617, 1.126, 7.49], [10.433, 0.758, 16.946], [10.505, 0.804, 11.819], [7.889, 1.377, 10.288], [2.63, 7.328, 5.663], [7.341, 5.356, 11.517], [2.871, 1.56, 11.593], [6.095, 4.151, 5.9], [6.398, 8.274, 15.19], [1.507, 3.139, 6.286], [9.418, 0.23, 6.117], [1.683, 8.288, 9.934], [2.141, 4.634, 6.047], [0.182, 6.115, 6.109], [5.818, 2.775, 10.258], [10.441, 2.784, 5.954], [6.279, 2.517, 6.09], [1.749, 6.162, 6.439], [7.219, 9.412, 6.969], [8.988, 1.961, 8.04], [3.316, 0.04, 11.994], [9.283, 1.111, 12.793], [2.459, 2.173, 5.389], [8.832, 9.543, 7.07], [7.202, 3.789, 12.019], [4.494, 8.382, 11.012], [0.774, 5.173, 10.612], [4.57, 8.768, 13.476], [9.32, 8.074, 6.673], [2.61, 7.685, 8.759], [4.846, 8.746, 6.43], [6.202, 2.205, 7.689], [6.778, 5.261, 6.891], [0.998, 8.352, 11.372], [9.443, 6.507, 7.045], [10.369, 1.12, 10.234], [6.628, 1.358, 12.55], [1.699, 2.822, 7.881], [9.465, 6.393, 8.676], [7.808, 2.2, 5.639], [4.96, 7.832, 14.721], [6.091, 6.196, 10.79], [3.26, 8.761, 6.206], [8.601, 5.207, 10.547], [5.09, 1.649, 5.374], [9.194, 1.832, 6.415], [2.835, 1.594, 9.966], [3.64, 8.98, 12.226], [9.324, 9.931, 8.568], [10.134, 7.351, 11.334], [3.969, 6.852, 9.072], [2.619, 8.9, 7.684], [6.53, 4.688, 8.39], [2.248, 8.059, 12.388], [6.945, 2.289, 11.288], [3.077, 2.262, 8.517], [6.088, 8.315, 7.336], [6.265, 6.781, 6.846], [9.973, 5.948, 10.171], [9.976, 2.16, 16.209], [3.602, 1.123, 5.859], [1.311, 6.088, 15.389], [8.343, 5.433, 6.546], [1.749, 6.509, 8.047], [0.37, 9.716, 11.902], [1.308, 1.704, 12.205], [5.746, 3.326, 8.767], [9.095, 0.932, 9.278], [5.221, 7.369, 10.016], [5.972, 8.356, 8.969], [3.092, 10.142, 5.356], [4.138, 3.494, 8.617], [9.893, 4.34, 14.1], [0.376, 7.645, 21.424], [0.425, 9.396, 23.379], [1.573, 0.537, 17.197], [1.791, 9.394, 21.904], [3.553, 8.028, 18.659], [1.674, 5.634, 19.775], [7.04, 2.388, 21.923], [1.507, 7.586, 19.126], [5.628, 0.642, 21.434], [8.321, 2.43, 18.473], [6.552, 9.284, 19.792], [9.631, 4.139, 23.015], [3.98, 0.66, 15.901], [8.483, 9.392, 23.444], [8.074, 5.728, 17.963], [3.963, 2.85, 17.946], [8.151, 4.138, 21.636], [1.194, 4.151, 17.831], [7.04, 5.889, 21.922], [3.226, 9.392, 23.439], [8.485, 5.892, 23.444], [1.79, 2.394, 21.902], [5.264, 3.56, 15.468], [5.482, 7.282, 19.186], [10.281, 6.979, 18.33], [1.646, 8.13, 17.057], [7.043, 9.39, 21.918], [9.316, 4.155, 19.039], [3.669, 0.363, 18.892], [5.67, 2.388, 23.395], [5.624, 4.137, 21.436], [1.789, 5.894, 21.904], [2.906, 7.645, 21.62], [5.507, 9.495, 17.497], [8.154, 7.64, 21.631], [9.63, 7.641, 23.014], [3.263, 4.51, 18.751], [7.212, 6.212, 19.681], [5.625, 7.633, 21.436], [8.484, 2.388, 23.448], [9.632, 0.641, 23.013], [5.67, 5.886, 23.395], [0.482, 4.202, 16.009], [0.374, 4.143, 21.423], [5.786, 0.445, 19.168], [10.09, 1.133, 18.535], [6.134, 6.144, 17.325], [0.427, 2.394, 23.38], [10.169, 7.668, 16.421], [7.588, 3.753, 17.24], [4.373, 4.142, 23.017], [5.669, 9.39, 23.386], [3.693, 2.567, 16.04], [6.894, 2.142, 19.767], [2.908, 0.642, 21.618], [3.442, 5.488, 17.059], [4.373, 7.641, 23.017], [4.455, 5.722, 19.663], [9.439, 5.651, 16.273], [1.645, 0.822, 19.259], [2.904, 4.146, 21.62], [0.426, 5.892, 23.381], [3.491, 9.673, 17.185], [0.379, 0.648, 21.422], [4.374, 0.641, 23.015], [9.484, 7.425, 14.324], [1.693, 2.743, 19.802], [8.156, 0.64, 21.628], [7.326, 9.534, 16.447], [3.227, 2.393, 23.431], [3.227, 5.895, 23.436], [9.778, 9.86, 16.434], [7.302, 0.823, 17.601], [5.708, 5.293, 15.774], [7.605, 2.724, 14.878], [7.247, 5.128, 14.933], [8.25, 7.846, 17.106], [3.73, 8.16, 15.765], [0.491, 4.193, 19.549], [2.056, 3.343, 15.088], [1.676, 4.342, 12.789], [8.799, 5.732, 14.492], [7.581, 0.203, 14.815], [1.437, 9.437, 19.786], [7.963, 9.133, 12.272], [4.726, 6.237, 14.6], [2.682, 6.789, 16.21], [8.827, 7.776, 12.722], [7.796, 0.111, 13.081], [3.491, 2.862, 12.25], [7.931, 6.251, 12.733]]}, "run_times": ["melt and quench of 2 cells with the learned potential PET-MAD, 64 runs (164 atoms): 2,962 to 7,570 s each on 4 vCPUs (AMD EPYC).", "r²SCAN relaxation, 128 runs (164 atoms): 256 to 1,338 s each on 16 vCPUs (AMD EPYC, Intel Xeon).", "HSE06 single point, 4 runs (164 atoms): 573 to 1,251 s each on 16 vCPUs (AMD EPYC, Intel Xeon)."]}